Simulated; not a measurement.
{"formula": "BaHfZnAs3", "space_group": "P2_1/m", "property": "Bader charges", "method": {"name": "r²SCAN+rVV10, with Bader's analysis of the density", "program": "our DFT code", "known_error": "In our tests on over 100 crystals, our DFT code's and VASP's mean charges of an element differed by 0.01 e in the median, and by about 0.3 e at most, in perchlorates, where our DFT code's match a calculation with all the electrons."}, "notes": ["Sites are numbered by element in the order of the structure's list, and are given only where an element's atoms differ by 0.05 e or more.", "A Bader charge is not an oxidation state: in a salt it's usually smaller, and in an alloy it also counts how the atoms share the space.", "Our own script averages the atoms' charges, and gives any maximum of the density on a bond between two like atoms of a non-metal or metalloid to those atoms.", "Electrons between the atoms, as in an electride, count as an atom's unless the density has a maximum there.", "The values leave out spin–orbit coupling."], "values": {"mean_charges_e": {"Ba": 1.36, "Hf": 1.82, "Zn": 0.41, "As": -1.19}, "charges_of_unlike_sites_e": {"As1": -1.28, "As2": -1.3, "As3": -1.0}, "mean_basin_volumes_Å3": {"Ba": 27.3, "Hf": 14.2, "Zn": 14.4, "As": 31.0}}, "structure": {"cell": {"a": 8.533, "b": 3.994, "c": 9.366, "beta": 111.21}, "sites": [["Ba", "2e", 0.2208, 0.25, 0.2507], ["Hf", "2e", 0.6786, 0.25, 0.1426], ["Zn", "2e", 0.088, 0.25, 0.5999], ["As", "2e", 0.1117, 0.25, 0.87], ["As", "2e", 0.5296, 0.25, 0.8374], ["As", "2e", 0.7612, 0.25, 0.4527]], "relaxed_in": "r²SCAN+rVV10", "starting_structure": "a calculated one from the Alexandria database"}, "ground_state": {"method": "r²SCAN+rVV10", "program": "our DFT code", "energy_above_hull_meV_per_atom": 65, "magnetic_order": "none"}, "run_times": {"this_property": ["Our DFT code, r²SCAN+rVV10 single point with Bader charges (12 atoms, 320 k-points): 19 s on 16 vCPUs (AMD EPYC)."]}}